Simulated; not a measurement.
{"material": "amorphous Ge₂₁Te₅₁Se₂₈", "nominal_atomic_percent": {"Ge": 21.0, "Se": 28.0, "Te": 51.0}, "how_its_cells_were_made": "A learned potential (a NEP) cooled 6 melts of about 100 atoms (starting temperature 1200 K) at 0.7 K/ps, under 0.3 GPa, and another, PET-MAD, annealed them. VASP, in r²SCAN+rVV10 without spin, then relaxed each glass's atoms and volume at 0 K. The melts were cooled under a load, which was chosen to bring six trial glasses near their measured densities. So fast a quench leaves more disorder than a real glass has, and the composition may really crystallise or unmix.", "cell": "Number 5 of 6. One cell's values scatter about the glass's.", "atoms_in_the_cell": {"Ge": 21, "Se": 28, "Te": 51}, "structure": {"method": "A learned potential's quench, last relaxed in r²SCAN+rVV10 by our DFT code.", "cubic_cell_side_angstrom": 14.985, "positions_angstrom": {"Ge": [[5.25, 6.52, 11.08], [10.04, 13.52, 1.92], [13.58, 11.59, 12.11], [0.44, 6.39, 2.8], [14.37, 4.22, 6.1], [13.61, 12.54, 2.63], [12.73, 10.84, 9.91], [10.56, 13.59, 8.25], [1.42, 2.71, 14.67], [6.53, 14.96, 10.9], [12.47, 4.85, 9.13], [1.52, 8.29, 4.91], [11.23, 0.03, 4.82], [14.03, 14.62, 9.41], [4.68, 9.21, 8.08], [7.72, 14.01, 13.99], [7.67, 6.91, 13.65], [4.74, 11.74, 9.97], [2.45, 11.75, 13.0], [3.53, 2.09, 1.89], [0.12, 4.39, 11.7]], "Se": [[2.95, 10.69, 8.77], [2.65, 6.62, 3.66], [5.42, 14.49, 14.37], [4.67, 6.9, 8.79], [4.51, 10.88, 12.17], [11.27, 2.15, 5.74], [12.04, 13.37, 6.34], [13.05, 14.93, 3.09], [9.08, 14.67, 3.81], [13.45, 8.57, 9.55], [2.88, 4.17, 0.88], [14.4, 8.29, 3.81], [7.05, 8.02, 11.66], [14.19, 3.31, 9.79], [2.13, 0.63, 0.59], [14.09, 2.75, 0.16], [0.05, 11.96, 4.43], [7.91, 1.27, 9.45], [12.67, 5.69, 6.9], [8.41, 12.42, 0.62], [4.75, 8.99, 5.69], [6.0, 6.3, 0.16], [1.79, 2.83, 12.34], [0.42, 6.58, 0.43], [10.39, 3.71, 9.31], [14.5, 12.41, 0.5], [4.69, 14.1, 9.6], [7.76, 13.1, 11.77]], "Te": [[6.4, 3.81, 3.39], [5.23, 1.64, 5.61], [11.46, 6.78, 14.7], [5.87, 12.73, 5.68], [14.43, 12.09, 8.46], [9.56, 0.9, 13.56], [2.08, 14.0, 11.76], [8.4, 4.91, 5.95], [12.07, 6.8, 10.86], [0.67, 10.07, 12.23], [10.42, 5.09, 3.96], [5.64, 1.61, 12.79], [9.07, 4.85, 12.84], [9.08, 3.3, 0.15], [11.45, 0.0, 10.18], [10.29, 11.11, 9.12], [11.28, 11.42, 2.89], [9.92, 10.14, 12.51], [6.31, 4.1, 10.85], [10.86, 7.79, 3.43], [9.21, 5.79, 8.41], [9.29, 8.73, 14.85], [1.67, 1.42, 7.89], [10.79, 8.74, 5.99], [7.97, 5.68, 1.95], [2.74, 2.1, 4.42], [8.47, 11.77, 5.42], [8.15, 14.41, 7.66], [11.54, 0.32, 0.79], [2.24, 13.92, 6.8], [14.27, 4.13, 3.48], [13.81, 1.72, 6.71], [14.32, 14.16, 12.16], [3.3, 6.81, 12.83], [13.69, 8.45, 0.01], [1.18, 6.71, 11.15], [13.02, 4.32, 13.38], [4.16, 3.01, 9.41], [5.45, 10.57, 14.99], [6.76, 10.48, 8.99], [12.06, 11.34, 14.2], [6.08, 1.64, 1.64], [5.42, 12.62, 3.0], [2.79, 11.44, 0.57], [2.78, 10.53, 4.87], [1.66, 4.99, 7.12], [5.99, 9.92, 2.6], [1.5, 14.28, 4.17], [8.05, 9.04, 6.03], [5.27, 3.95, 7.05], [1.19, 7.64, 7.4]]}}, "density": {"method": "The volume that VASP's r²SCAN+rVV10 gave after the learned potential's quench.", "known_error": "It was about 4% under the measured density in 32 chalcogenide glasses and films.", "g_per_cm3": 5.06}, "thermal_conductivity": {"method": "Calculated by the harmonic theory of Allen and Feldman, in r²SCAN+rVV10 without spin, by our plane-wave PAW DFT code. That relaxed the cell's atoms again at its volume, to 0.003 eV/Å, and found its force constants by perturbation theory, at 300 eV and Γ. They were interpolated to 4×4×4 wavevectors, with the long-ranged forces of the Born charges. A mode's diffusivity sums its couplings to the others by the heat flux, and we gave that sum's delta function a Gaussian's standard deviation of 0.3 meV, which is four spacings of the lower half of the modes. The modes have Bose–Einstein statistics, and the structure is frozen at every temperature. Anharmonicity, the long free paths of sound waves, any electrons' heat and a film's interfaces are left out.", "known_error": "It usually reads low, and it failed its check on changes. For about 35 chalcogenide glasses and films at room temperature, it gave a median of about 0.75 of the measured value, and 0.6 to 1.15 for eight in ten. Most bulk selenides read about 0.7, as did Ge₂Sb₂Te₅, the best-measured film, while one laboratory's films and two Te-rich glasses mostly read high. It followed the changes among bulk Ge–Ga–Se glasses, but among like tellurides it did worse than assuming none. Other temperatures are unchecked, and many such glasses soften or crystallise below 600 K.", "at_300_k_w_per_m_k": 0.131, "along_x_y_and_z_at_300_k_w_per_m_k": [0.139, 0.102, 0.153], "by_temperature_w_per_m_k": {"100 K": 0.123, "150 K": 0.128, "200 K": 0.13, "250 K": 0.131, "300 K": 0.131, "400 K": 0.132, "500 K": 0.132, "600 K": 0.132}}, "dielectric_response": {"method": "Perturbation theory in r²SCAN+rVV10 by our DFT code, on one shifted k-point, with the ions' part from the harmonic modes at Γ. One soft mode can dominate that part in a cell.", "known_error": "These weren't checked against measurements, and defect levels in a quenched cell's gap can inflate them. In 99 chalcogenide cells the electronic constant was a median 6% above that of a method in VASP, and the static one 9%. In this cell, the program warned that the k-points may be too few for this response.", "electronic_dielectric_constant": 11.8, "static_dielectric_constant": 20.6, "mean_born_charges_e": {"Ge": 2.45, "Se": -1.66, "Te": -0.1}}, "run_times": ["r²SCAN+rVV10 relaxation, perturbation theory with a field and Allen–Feldman sums in our DFT code (100 atoms): 3,081 s on 16 vCPUs (AMD EPYC)."]}